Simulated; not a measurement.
{"formula": "NaBaPS4", "space_group": "P2_1/m", "property": "band gap under pressure", "method": {"name": "r²SCAN+rVV10, from cells of slightly less and more volume with the shape and atoms relaxed, at 0 K", "program": "dft", "known_error": "In our tests of r²SCAN on nine mostly stiff crystals without moments, the gap's dE/d ln V was on average 1.0 eV from the measured one and its dE/dP 7 meV per GPa, though a soft crystal's error per GPa can be many times that."}, "notes": ["The remaining notes are on the crystal's structure and ground state.", "The gap in r²SCAN+rVV10 is typically 20 to 30% too narrow, by our tests."], "caution": "Some of these results are doubtful; see the notes after them.", "values": {"gap_slope_with_pressure_meV_per_GPa": -102, "gap_slope_with_log_volume_eV": 1.79, "least_direct_gap_slope_with_log_volume_eV": 1.92, "hydrostatic_bulk_modulus_GPa": 17.6}, "structure": {"cell": {"a": 6.612, "b": 6.616, "c": 8.652, "beta": 103.23}, "sites": [["Na", "2e", 0.2277, 0.25, 0.0363], ["Ba", "2e", 0.2226, 0.25, 0.5376], ["P", "2e", 0.7986, 0.25, 0.7263], ["S", "2e", 0.5775, 0.25, 0.8531], ["S", "2e", 0.6813, 0.25, 0.4822], ["S", "4f", 0.0123, 0.5027, 0.2238]], "relaxed_in": "r²SCAN+rVV10", "starting_structure": "a calculated one from the Open Quantum Materials Database"}, "ground_state": {"method": "r²SCAN+rVV10", "program": "dft", "energy_above_hull_meV_per_atom": 30, "band_gap_eV": 2.66, "magnetic_order": "none"}, "notes_on_the_results": {"notes": ["With 2% less and more volume (steps of 0.02 in ln V), and the shape and atoms relaxed, the pressure changes by +0.37 and −0.33 GPa, which is a bulk modulus of 17.6 GPa. Each 1% of volume changes a by 0.23%, b by 0.25% and c by 0.41%, and the angles too.", "The r²SCAN+rVV10 gap changes by −36 meV when squeezed and by +36 meV when stretched, so dE/d ln V is 1.79 eV and dE/dP is −101.6 meV per GPa.", "The least direct gap changes by −39 meV when squeezed and by +38 meV when stretched, so its dE/d ln V is 1.92 eV and its dE/dP is −109.0 meV per GPa.", "Its elastic constants didn't settle whether the structure is mechanically stable, and these results are for it with its symmetry kept."]}, "run_times": {"this_property": ["r²SCAN+rVV10 relaxation in a fixed cell, 9 runs (14 atoms, 96 k-points): from 12 s to 37 s (both of those: 6 steps) on 16 vCPUs, summing to 3.4 min.", "r²SCAN+rVV10 single point with band energies, 3 runs (14 atoms, 30 k-points): from 8 s (bands at 51 k-points) to 11 s (bands at 58 k-points) on 16 vCPUs (Intel Xeon), summing to 29 s.", "Together these used 61 vCPU-minutes."]}}